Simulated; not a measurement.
{"formula": "Ti2NiGa", "space_group": "P4/mmm", "property": "electric field gradients and quadrupole couplings", "method": {"name": "r²SCAN", "program": "our DFT code", "known_error": "In our tests on 74 crystals, none a known magnet or with a U, 83 quadrupole couplings lay typically 10% from the measured ones, but small ones can be far off, and in four salts with nearly degenerate d orbitals Fe's Mössbauer splittings were mostly 1.6 to 3 times too large."}, "notes": ["The gradients are for atoms at rest. Vzz is the tensor's principal value of largest size. A coupling is the size of eQVzz/h, for the isotope's tabulated quadrupole moment Q (Stone, IAEA, INDC(NDS)-0833, 2021).", "The gradient at Ni is less sure than the known error says. In our repeats of gradients over 0.3 × 10²¹ V/m² that passed our other checks, our DFT code's and VASP's sizes differed by over a quarter at 17 of 48 sites of Ni and 12 of 44 of Ir, against 4% of all others.", "The remaining notes are on the crystal's structure and ground state.", "r²SCAN can give a metal moments that are too large, or that the real one lacks, and can choose the wrong order."], "caution": "Some of these results are doubtful; see the notes after them.", "structure": {"cell": {"a": 2.756, "c": 7.598}, "sites": [["Ti", "2g", 0, 0, 0.2297], ["Ni", "1c", 0.5, 0.5, 0], ["Ga", "1d", 0.5, 0.5, 0.5]], "relaxed_in": "r²SCAN", "starting_structure": "a calculated one from the Alexandria database"}, "values": {"sites": {"Ti": {"Vzz_1e21_V_per_m2": 0.82, "asymmetry": 0.0, "isotope": "49Ti", "quadrupole_coupling_size_MHz": 4.88, "highest_NQR_line_MHz": 1.04}, "Ni": {"Vzz_1e21_V_per_m2": -4.39, "asymmetry": 0.0, "isotope": "61Ni", "quadrupole_coupling_size_MHz": 17.2, "highest_NQR_line_MHz": 8.59}, "Ga": {"Vzz_1e21_V_per_m2": -8.53, "asymmetry": 0.0, "Vzz_axis": "along c", "isotope": "69Ga", "quadrupole_coupling_size_MHz": 35.3, "highest_NQR_line_MHz": 17.6}}}, "ground_state": {"method": "r²SCAN", "program": "our DFT code", "energy_above_hull_meV_per_atom": 78, "magnetic_order": "ferrimagnetic", "kind_of_order_is_decided_in_this_method": false}, "notes_on_the_results": {"notes": ["By Löwdin's projections, Ga's p orbital along the axis of Vzz holds 1.06 electrons, and the two across it 0.77 each on average. These counts move charge from anions to cations, so they compare only between sites with like neighbours, and to about 0.03 electron. In our tests such counts followed large changes of a gradient, but not always those of about 10%.", "At Ti and Ni, a coarser mesh of k-points may change the gradient by up to a quarter, or by 0.04 × 10²¹ V/m² where it is small.", "The gradients are those of the magnetic state, whose order, uneven filling of the orbitals or slight distortion can give a site a gradient or an asymmetry that the structure's symmetry forbids. Where it makes a site's atoms differ, the largest is given. Vzz runs from +0.54 to +0.82 at Ti. An NQR line leaves out the hyperfine field of that order, which would split it.", "The remaining notes are on the crystal's structure and ground state.", "The magnetic order is undecided, since most of the net moment is that of Ni spins, alone or in chains or layers, on which the other spins' couplings largely cancel, and no order was obtained that differs only in that these alternate."]}, "run_times": {"this_property": ["Our DFT code, r²SCAN single point with electric field gradients, 2 runs (4 atoms, spin-polarised): 70 s (6,776 k-points) and 2.7 min (16,820 k-points) on 16 vCPUs (AMD EPYC).", "Our DFT code, r²SCAN single point (4 atoms, 3,468 k-points, spin-polarised): 2.0 min on 4 vCPUs (AMD EPYC).", "Together these used 70 vCPU-minutes."]}}